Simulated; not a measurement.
{"formula": "NaMg3Al6Si6O18(BO3)3(OH)4", "space_group": "R3m", "property": "relaxed structure and formation energy", "method": {"name": "r²SCAN", "program": "dft", "known_error": "On oxides and halides in our tests, it missed measured formation enthalpies by 0.07 eV per atom and volumes by 1% on average. Its competing phases and elements may have used one too. Put on one zero, their energies agreed within 0.13 meV per atom in nine of ten, but about one magnetic run in fifty ended in another state."}, "notes": ["A learned potential took the relaxation's first steps, and DFT finished it. No distortion of lower symmetry was looked for, except any that an order of spins or orbitals brings, so the crystal may be unstable against one.", "The hull is built from a list of measured and predicted phases of these elements, in the same method. Most of those were relaxed by a learned potential and then loosely by DFT, which in a few left the potential's cell as it was.", "A label such as H1 counts that element's sites, in the structure's order.", "Our list of phases has no other structure of this formula, so none was compared.", "The gap in r²SCAN is typically 20 to 30% too narrow, by our tests."], "structure": {"cell": {"a": 15.968, "c": 7.185}, "sites": [["Na", "3a", 0, 0, 0.0007], ["Mg", "9b", 0.0632, 0.9368, 0.6303], ["Al", "18c", 0.0352, 0.405, 0.3109], ["H", "3a", 0, 0, 0.3476], ["H", "9b", 0.1346, 0.8654, 0.8797], ["Si", "18c", 0.0018, 0.1923, 0.259], ["B", "9b", 0.2233, 0.7767, 0.47], ["O", "3a", 0, 0, 0.4801], ["O", "9b", 0.0925, 0.9075, 0.1688], ["O", "9b", 0.1351, 0.8649, 0.7453], ["O", "9b", 0.2405, 0.7595, 0.8562], ["O", "9b", 0.2716, 0.7284, 0.4459], ["O", "18c", 0.0093, 0.1984, 0.4809], ["O", "18c", 0.0483, 0.3811, 0.8422], ["O", "18c", 0.1228, 0.3952, 0.4809]], "relaxed_in": "r²SCAN", "before_relaxation": {"source": "a calculated one from the Materials Cloud three-dimensional crystals database, as copied in the data set Massive Atomic Diversity", "space_group": "R3m", "cell": {"a": 16.005, "c": 7.195}, "sites": [["Na", "3a", 0, 0, 0], ["Mg", "9b", 0.0631, 0.9369, 0.6298], ["Al", "18c", 0.0354, 0.4053, 0.3113], ["H", "3a", 0, 0, 0.3462], ["H", "9b", 0.1337, 0.8663, 0.8817], ["Si", "18c", 0.0019, 0.1925, 0.2584], ["B", "9b", 0.2233, 0.7767, 0.4702], ["O", "3a", 0, 0, 0.4802], ["O", "9b", 0.0928, 0.9072, 0.1658], ["O", "9b", 0.1349, 0.8651, 0.7456], ["O", "9b", 0.2407, 0.7593, 0.8537], ["O", "9b", 0.2717, 0.7283, 0.4453], ["O", "18c", 0.0092, 0.198, 0.4812], ["O", "18c", 0.0477, 0.3807, 0.8422], ["O", "18c", 0.1229, 0.3953, 0.4814]]}}, "values": {"formation_energy_eV_per_atom": -2.86, "energy_above_hull_meV_per_atom": 0, "cohesive_energy_eV_per_atom": 6.04, "band_gap_eV": 5.62, "gap_is_direct": false, "least_direct_gap_eV": 5.82, "density_g_per_cm3": 3.01, "volume_Å3_per_atom": 9.79, "magnetic_order": "none", "dimensions_of_bonding": 3, "is_polar": true, "nearest_neighbours_Å": {"H–O": 0.95, "B–O": 1.35, "Si–O": 1.6, "Al–O": 1.85, "Mg–O": 2.03, "Na–O": 2.33}, "neighbours": {"Na": "9 O (3 at 2.33, 3 at 2.83 and 3 at 2.90 Å) [1 more O at 3.44 Å]", "Mg": "6 O (2 at 2.03, 3 at 2.05 and 1 at 2.15 Å) [MgO₆ octahedron, angles 76 to 102°]", "Al": "6 O at 1.85 to 1.98 Å [AlO₆ octahedron, angles 77 to 97°]", "H1": "1 O at 0.95 Å, facing 3 O at 2.81 Å (O–H···O 114°, beyond van der Waals contact)", "H2": "1 O at 0.97 Å, facing 1 O at 2.38 Å (O–H···O 152°)", "Si": "4 O at 1.60 to 1.64 Å [SiO₄ tetrahedron, angles 103 to 112°]", "B": "3 O (1 at 1.35 and 2 at 1.39 Å)", "O1": "1 H at 0.95 Å and 3 Mg at 2.05 Å", "O2 and O4": "2 Si at 1.63 to 1.64 Å (133 to 144° apart) and 1 Na at 2.83 to 2.90 Å", "O3": "1 H at 0.97 Å, 2 Al at 1.98 Å and 1 Mg at 2.15 Å", "O5": "1 B at 1.35 Å, 2 Mg at 2.03 Å and 1 Na at 2.33 Å", "O6": "1 Si at 1.60 Å, 1 Al at 1.85 Å and 1 Mg at 2.05 Å", "O7": "1 Si at 1.61 Å and 2 Al at 1.89 and 1.96 Å", "O8": "1 B at 1.39 Å and 2 Al at 1.88 and 1.92 Å"}, "shortest_distances_of_other_pairs_Å": {"Al–Al": 2.95, "Mg–Al": 2.98, "Si–Si": 3.01, "Mg–Mg": 3.03, "Al–Si": 3.14, "Na–Mg": 3.18, "Mg–Si": 3.2, "Na–Si": 3.58}, "lowest_mixture_of_other_formulas": [{"formula": "NaAlSi3O8", "space_group": "P-1", "share_of_atoms": 0.241, "formation_energy_eV_per_atom": -3.014, "structure_is_from": "the Materials Project"}, {"formula": "Al16Si2B6O37", "space_group": "C2/m", "share_of_atoms": 0.226, "formation_energy_eV_per_atom": -3.127, "structure_is_from": "OQMD"}, {"formula": "Mg2Al2SiO5(OH)4", "space_group": "P2_1", "share_of_atoms": 0.2, "formation_energy_eV_per_atom": -2.513, "structure_is_from": "the Materials Project"}, {"formula": "Mg2[B2O4(OH)](OH)", "space_group": "P2_1/c", "share_of_atoms": 0.178, "formation_energy_eV_per_atom": -2.427, "structure_is_from": "the Materials Project"}, {"formula": "SiO2", "space_group": "P3_221", "share_of_atoms": 0.1, "formation_energy_eV_per_atom": -3.021, "structure_is_from": "the Materials Project"}, {"formula": "MgAl3SiO6(BO3)", "space_group": "Pnma", "share_of_atoms": 0.056, "formation_energy_eV_per_atom": -3.137, "structure_is_from": "the Materials Project"}], "energy_above_that_mixture_meV_per_atom": -18}, "measured": ["Measured: density 3.06 g/cm³ (dravite tourmaline).", "Measured: density 3.004 g/cm³ (dravite (tourmaline), 298 K, X-ray diffraction).", "Measured: density 3.02 g/cm³ (dravite)."], "notes_on_the_results": {"notes": ["Through its 9 O, Na shares edges with 3 Mg and 6 Si, and corners with 3 B. Through its 6 O, Mg shares edges with 1 Na, 2 Mg and 2 Al, and corners with 2 Si and 2 B. Through its 6 O, Al shares edges with 1 Mg and 2 Al, and corners with 1 Al (Al–O–Al 131°), 3 Si and 2 B. Through its 4 O, Si shares an edge with 1 Na, and corners with 1 Mg, 3 Al and 2 Si (Si–O–Si 133 to 144°). Through its 3 O, B shares corners with 1 Na, 2 Mg and 4 Al.", "The formation energy is relative to bcc Na, hcp Mg, fcc Al, H₂ molecules, diamond Si, α-rhombohedral B and O₂ molecules.", "No moments survive from a start with parallel spins.", "The band gap is indirect, from the zone-boundary point k = (0, 1, 0.5) to Γ. The least direct gap lies at Γ. Here k is in the reciprocal axes of the conventional cell."]}, "run_times": {"relaxation_and_ground_state": ["The learned potential PET-MAD, first guess at the structure, which DFT may not use (54 atoms): 18 s on 4 vCPUs (Intel Xeon).", "r²SCAN single point, 2 runs (54 atoms): 21 s (28 k-points, spin-polarised) and 27 s (112 k-points) on 16 vCPUs (AMD EPYC).", "r²SCAN relaxation (54 atoms, 28 k-points, 5 steps): 21 s on 16 vCPUs (AMD EPYC).", "r²SCAN single point with band energies, 3 runs (54 atoms, 28 k-points): from 18 s (bands at 12 k-points) to 35 s (bands at 29 k-points) on 16 vCPUs (AMD EPYC), summing to 76 s.", "Together these used 40 vCPU-minutes."]}}